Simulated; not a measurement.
{"formula": "Cs2MoS4", "space_group": "Pnma", "property": "spin–orbit splittings at the band edges", "method": {"name": "r²SCAN with spin–orbit coupling", "program": "dft", "known_error": "In our tests on 11 semiconductors with no atom heavier than tellurium, r²SCAN's split-off energies were typically 5% under the measured ones (in Carrier and Wei, arXiv:cond-mat/0403409), while its gaps are usually too narrow, and its spin splittings have had only one test against measurement (Sakano et al., arXiv:1205.3005)."}, "notes": ["The bands, and so the gap, were made self-consistent with spin–orbit coupling, with no atom moved.", "The crystal has an inversion, which with time reversal keeps every level twofold, so no band's spins are split.", "The remaining notes are on the crystal's structure and ground state.", "The gap in r²SCAN+rVV10 is typically 20 to 30% too narrow, by our tests."], "structure": {"cell": {"a": 10.013, "b": 7.2, "c": 12.705}, "sites": [["Cs", "4c", 0.0377, 0.25, 0.168], ["Cs", "4c", 0.3405, 0.25, 0.8962], ["Mo", "4c", 0.2507, 0.25, 0.5786], ["S", "4c", 0.209, 0.25, 0.4097], ["S", "4c", 0.467, 0.25, 0.6073], ["S", "8d", 0.1611, 0.0034, 0.6492]], "relaxed_in": "r²SCAN+rVV10", "starting_structure": "a measured one from the Crystallography Open Database"}, "values": {"r²SCAN_gap_without_the_coupling_eV": 1.98, "r²SCAN_gap_with_the_coupling_eV": 1.98, "valence_top_at": "Γ", "conduction_bottom_at": "Γ", "valence_spin_splitting_meV": 0, "valence_spin_splitting_coefficient_α_eV_Å": 0, "conduction_spin_splitting_meV": 0, "conduction_spin_splitting_coefficient_α_eV_Å": 0}, "ground_state": {"method": "r²SCAN+rVV10", "program": "dft", "energy_above_hull_meV_per_atom": 0, "magnetic_order": "none"}, "notes_on_the_results": {"notes": ["Without the coupling, neither edge is a threefold level that lies clear of the other bands, so no split-off energy is given."]}, "run_times": {"this_property": ["r²SCAN single point (28 atoms, 12 k-points): 23 s on 4 vCPUs (AMD EPYC).", "r²SCAN single point (28 atoms, 54 k-points): 18 s on 16 vCPUs (AMD EPYC).", "r²SCAN single point with band energies, 2 runs (28 atoms, 12 k-points): 10 s (bands at 9 k-points) and 24 s (bands at 45 k-points) on 16 vCPUs (AMD EPYC).", "r²SCAN+SOC single point with band energies (28 atoms, 12 k-points, with a search for the band edges over many further k-points): 35 s on 16 vCPUs (AMD EPYC).", "Together these used 25 vCPU-minutes."]}}